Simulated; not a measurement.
{"formula": "Ba2Ge2Te5", "space_group": "Pna2_1", "property": "point defect", "of": {"defect": "Sb on Te's site", "site": ["Te", "4a", 0.0551, 0.6774, 0.9483]}, "method": {"name": "HSE06 supercell at one k-point, with the atoms held where r²SCAN+rVV10 left them after a search in PBEsol, and corrected for its size", "program": "VASP 6.6.1, with our DFT code for the band gap and the permittivities, and pydefect 0.10.1 for the correction"}, "notes": ["Charges from +1 to −1 were calculated, in a supercell of 72 atoms whose images lie 13.6 Å apart. There, at one mean-value k-point, away from Γ, VASP relaxed ten defect structures with PBEsol, and then, with r²SCAN+rVV10, the best at each charge that the defect held. A relaxation stops, often at its first step in the second functional, once it is predicted to gain under 4 meV more in the first or 8 meV in the second, and that gain is counted. One that runs out of steps may have up to 50 meV left. The size correction (after Kumagai and Oba) uses a static permittivity of 13.5 to 14.6 by axis. Of three sites it is on the one that is lowest at a charge of −1, by 0.43 and 0.61 eV in PBEsol. Its other charges were started only there, and on another site its levels may differ. Of the five sites that Te has, only three were calculated.", "Only the nearest neighbours are listed, so longer bonds may be left out.", "The remaining notes are on the crystal's structure and ground state.", "Without spin–orbit coupling, a narrow gap in r²SCAN+rVV10 of a compound of Sb, Te, Hg or Tl can be too wide as well as too narrow."], "structure": {"cell": {"a": 13.426, "b": 9.211, "c": 9.993}, "sites": [["Ba", "4a", 0.1658, 0.1044, 0], ["Ba", "4a", 0.181, 0.0613, 0.4829], ["Ge", "4a", 0.0223, 0.3213, 0.6901], ["Ge", "4a", 0.0634, 0.5246, 0.3563], ["Te", "4a", 0.0044, 0.9545, 0.2382], ["Te", "4a", 0.0551, 0.6774, 0.9483], ["Te", "4a", 0.0811, 0.7013, 0.5549], ["Te", "4a", 0.2116, 0.3766, 0.2624], ["Te", "4a", 0.2151, 0.3441, 0.7178]], "relaxed_in": "r²SCAN+rVV10", "starting_structure": "a calculated one from the Materials Project"}, "values": {"host_band_gap_eV": 1.35, "stable_charges": [0, -1], "transition_levels": [{"charges": "0/-1", "above_valence_band_eV": 0.51, "below_conduction_band_eV": 0.83}]}, "ground_state": {"method": "r²SCAN+rVV10", "program": "our DFT code", "energy_above_hull_meV_per_atom": 0, "magnetic_order": "none"}, "notes_on_the_results": {"notes": ["VASP then ran HSE06 on three of the defect's structures and on the perfect cell, with the atoms held. Those are the states that were stable in r²SCAN or might become so, and the hybrid hasn't tested any other charge. The valence-band top is the perfect cell's highest level, moved by r²SCAN's step from its k-point to the true top, and the gap of 1.3 eV is HSE06's by our DFT code. These values leave out spin–orbit coupling, which narrows the ground state's gap by 0.04 eV.", "As the Fermi level rises through the gap, the defect's charge goes from 0 to −1. (0/−1) lies 0.51 eV above the valence-band top and 0.83 eV below the conduction-band bottom. No positive state was found to be stable in the gap (though the crossing (+1/0) lies only 0.12 eV inside the valence band).", "Counting from the valence-band top, the study from r²SCAN+rVV10's energies, in the same gap, has (0/−1) at 0.57 eV.", "At a charge of −1, it has 2 Ge at 2.60 Å, where Te had 2 Ge at 2.62 Å. At a charge of 0, with one unpaired electron and 57% of the atoms' spin on one Sb, it has 2 Ge at 2.61 to 2.65 Å, where Te had 2 Ge at 2.62 Å."], "on_the_method": {"known_error": "Only two deep acceptors' levels were checked, which were 0.06 and 0.13 eV deeper than measured."}}, "run_times": {"this_property": ["Our DFT code, r²SCAN single point (36 atoms, 8 k-points): 46 s on 4 vCPUs (AMD EPYC).", "Our DFT code, r²SCAN single point (36 atoms, 36 k-points): 34 s on 16 vCPUs (AMD EPYC).", "Our DFT code, r²SCAN single point with band energies, 4 runs (36 atoms, 8 k-points): from 39 s (bands at 14 k-points) to 1.8 min (bands at 53 k-points) on 16 vCPUs (AMD EPYC), summing to 4.3 min.", "Our DFT code, HSE06 single point with band energies (36 atoms, 4 k-points, bands at 3 k-points): 6.3 min on 32 vCPUs (Intel Xeon).", "Our DFT code, r²SCAN single point with band energies (36 atoms, 24 k-points, bands at 4 k-points): 44 s on 16 vCPUs (Intel Xeon).", "Our DFT code, r²SCAN DFPT Γ-point phonons, permittivity and Born charges with their ground state (36 atoms, 24 k-points, further k-points of its own for the field's response): 23 min on 16 vCPUs (Intel Xeon).", "pydefect, finite-size charge corrections, 12 runs: 2 to 3 s each on 4 vCPUs, summing to 29 s.", "Its runs, timed or not, include those on the perfect crystal, and the semilocal search for the defect's structures."]}}